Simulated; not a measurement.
{"formula": "CaPdF5", "space_group": "C2/c", "property": "dielectric response", "method": {"name": "r²SCAN finite displacements for the vibrations and the Born charges, by forces and Berry phases, and HSE06 perturbation theory for the electronic permittivity, at 0 K, in its magnetic order", "program": "dft", "known_error": "In our tests of this method on magnetic insulators in which HSE06 gave a value, most of them with a U, the electronic permittivity was typically 5% from the measured one (12 crystals, whose mean errors reached 10%), and the static one typically 7% (15, many measured at room temperature, whose mean errors reached 21%), but no tested crystal had a moment on a 4d or 5d metal."}, "notes": ["Perturbation theory here doesn't take r²SCAN with spin, so the electronic permittivity is HSE06's, on the same structure.", "The indices and the reflectance, at normal incidence, hold well below the gap and above the vibrations, and the polarisability is by Clausius and Mossotti's relation. A single permittivity is a mean over directions, and the single index and the reflectance follow from the mean electronic permittivity. The principal indices are listed lowest first, and the birefringence is their spread.", "Tensors have x along a and y in the plane of a and b, and a Born tensor is that of the atom at its site's listed position, with a row for each direction of the field. An element's sites are numbered in the structure's order.", "The listed frequencies are harmonic, at Γ and transverse, with each degenerate set given once. Stability away from Γ wasn't calculated.", "The remaining notes are on the crystal's structure and ground state.", "r²SCAN can choose the wrong magnetic order, or give one to a crystal that really has none."], "caution": "Some of these results are doubtful; see the notes after them.", "values": {"static_permittivity": 5.84, "electronic_permittivity": 2.68, "ionic_permittivity": 3.16, "refractive_index": 1.64, "principal_refractive_indices": [1.563, 1.57, 1.77], "birefringence": 0.207, "reflectance_below_the_gap": 0.058, "electronic_polarisability_Å3_per_formula_unit": 9.24, "static_permittivity_tensor": [[5.18, 0, -0.94], [0, 5.72, 0], [-0.94, 0, 6.62]], "electronic_permittivity_tensor": [[2.58, 0, -0.27], [0, 2.47, 0], [-0.27, 0, 3.0]], "born_charges_e": [{"site": "Ca", "mean": 2.68, "tensor": [[2.84, 0, 0.23], [0, 2.75, 0], [0.26, 0, 2.44]]}, {"site": "Pd", "mean": 2.87, "tensor": [[2.87, -0.3, 0.01], [-0.08, 2.84, 0.13], [0, 0.48, 2.89]]}, {"site": "F1", "mean": -1.23, "tensor": [[-0.78, 0, 0.78], [0, -0.94, 0], [0.78, 0, -1.97]]}, {"site": "F2", "mean": -1.09, "tensor": [[-0.56, -0.13, 0.19], [-0.13, -1.86, 0.22], [0.19, 0.19, -0.85]]}, {"site": "F3", "mean": -1.06, "tensor": [[-1.9, -0.12, -0.7], [-0.07, -0.46, -0.02], [-0.71, -0.04, -0.83]]}], "infrared_active_frequencies_cm-1": [90, 127, 134, 154, 181, 184, 212, 217, 225, 235, 240, 256, 264, 278, 286, 336, 463, 491, 495, 568, 597], "permittivity_that_each_adds": [0.01, 0.03, 0.67, 0.01, 0.28, 0.03, 0.02, 0.02, 0.08, 0.0, 0.17, 0.0, 0.46, 0.32, 0.2, 0.02, 0.26, 0.25, 0.0, 0.32, 0.0], "other_optical_frequencies_cm-1": [22, 32, 51, 110, 164, 169, 182, 186, 203, 218, 229, 245, 292, 357, 425, 449, 566, 585], "highest_polar_longitudinal_frequency_cm-1": 679}, "structure": {"cell": {"a": 9.207, "b": 6.43, "c": 8.121, "beta": 116.32}, "sites": [["Ca", "4e", 0, 0.4574, 0.25], ["Pd", "4a", 0, 0, 0], ["F", "4e", 0, 0.0972, 0.25], ["F", "8f", 0.0082, 0.3055, 0.972], ["F", "8f", 0.2338, 0.0145, 0.6202]], "relaxed_in": "r²SCAN", "starting_structure": "a guess, made by putting other elements into another crystal's structure, and relaxing or resizing it with learned potentials"}, "ground_state": {"method": "r²SCAN", "program": "dft", "energy_above_hull_meV_per_atom": 23, "magnetic_order": "antiferromagnetic"}, "notes_on_the_results": {"notes": ["Of the 3.16 that the ions add to the mean permittivity, 0.67 comes from the vibration at 134 cm⁻¹ (kinetic energy 67% Ca and 24% F), 0.46 from that at 264 cm⁻¹ (52% F and 45% Ca) and 0.32 from that at 278 cm⁻¹ (70% F and 23% Pd). The polar vibrations' mean frequency, weighted by what each adds and taken over inverse squares, is 212 cm⁻¹.", "The lowest optical vibration's kinetic energy is 100% F, and the highest one's 79% F and 21% Pd.", "The lowest vibration at Γ, at 22 cm⁻¹, is too near zero to tell whether the crystal would distort.", "Where the gap without exact exchange is narrow or closed, as it is here, HSE06's electronic permittivity can be far off.", "The structure's symmetry forbids piezoelectricity.", "For comparison, the crystal was relaxed again and calculated wholly in PBEsol, with a U of 3.5 eV on Pd. Its volume there is 0.6% smaller. Its gap on the k-mesh is then 1.55 eV. That gives a mean electronic permittivity of 3.41 and a static one of 6.91, with the lowest vibration at 24 cm⁻¹. That relaxation, and any run in PBEsol with phonons or Berry phases, count in this record's times, but not in its values.", "The remaining notes are on the crystal's structure and ground state.", "Without a U, the gap in r²SCAN of a compound with moments on an open d shell can be several times too narrow."]}, "run_times": {"this_property": ["r²SCAN finite-difference Γ-point phonons with their ground state (14 atoms, 120 k-points, spin-polarised): 8.3 min on 16 vCPUs (AMD EPYC).", "r²SCAN single point with Berry-phase polarisation, 22 runs (14 atoms, 7×7×7 k-mesh, spin-polarised): 34 to 59 s each on 16 vCPUs (AMD EPYC), summing to 18 min.", "HSE06 single point (14 atoms, 45 k-points, spin-polarised): 42 s on 16 vCPUs (AMD EPYC).", "HSE06 DFPT permittivity and Born charges with their ground state (14 atoms, 45 k-points, further k-points of its own for the field's response, spin-polarised): 6.7 min on 32 vCPUs (AMD EPYC).", "PBEsol+U single point, 4 runs (14 atoms, spin-polarised): from 13 s (30 k-points, light settings) to 21 s (48 k-points) on 4 vCPUs (AMD EPYC), summing to 68 s.", "PBEsol+U single point (14 atoms, 189 k-points, spin-polarised): 15 s on 16 vCPUs (AMD EPYC).", "PBEsol+U search for the lowest filling of the orbitals, 2 runs (14 atoms, 15 k-points, spin-polarised, light settings): 10 to 11 s each on 4 vCPUs (AMD EPYC).", "PBEsol+U relaxation (14 atoms, 48 k-points, spin-polarised, 6 steps): 11 s on 16 vCPUs (AMD EPYC).", "PBEsol+U single point with band energies, 2 runs (14 atoms, 189 k-points, spin-polarised): 23 s (bands at 111 k-points) and 40 s (bands at 190 k-points) on 16 vCPUs (AMD EPYC).", "PBEsol+U DFPT Γ-point phonons, permittivity and Born charges with their ground state (14 atoms, 75 k-points, further k-points of its own for the field's response, spin-polarised): 92 s on 16 vCPUs (AMD EPYC).", "Together these used 12 vCPU-hours."]}}